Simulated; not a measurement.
{"formula": "Co3Ni4Pt4", "space_group": "Immm", "property": "magnetic ground state among collinear orders", "method": {"name": "r²SCAN", "program": "dft", "known_error": "On metals of V to Ni other than oxides and halides in our tests, it told rightly whether a magnet has a net moment or is an antiferromagnet in 82 of 96, made strong magnets' net moments 14% too large on average, and gave moments to 13 of 22 that have no magnetic order. Its competing phases and elements may have used any of our builds. Put on one zero, their energies agreed within 0.13 meV per atom in nine of ten, but about one magnetic run in fifty ended in another state."}, "notes": ["The moments are spins alone, and a site's is that within a sphere whose radius is about 0.4 of its atom's shortest bond.", "A label such as Co1 counts that element's sites, in the structure's order.", "The values with spin–orbit coupling rest on a further run, with no atom moved and the spins started along c. All the others leave it out.", "Moments that are too large can reverse the polarisation's sign, as they do in iron.", "r²SCAN puts the magnetic metals Cr, Fe and Co too low in energy beside many of their compounds, so one that has been made can seem unstable, most of all where that element is among its competing phases.", "In our tests r²SCAN made most magnetic metals' net moments too large, a few by over half. A weak moment can be several times too large, and even a large one may not be real."], "caution": "Some of these results are doubtful; see the notes after them.", "structure": {"cell": {"a": 2.648, "b": 3.62, "c": 28.816}, "sites": [["Co", "2a", 0, 0, 0], ["Co", "4i", 0, 0, 0.364], ["Ni", "4i", 0, 0, 0.0938], ["Ni", "4i", 0, 0, 0.271], ["Pt", "4i", 0, 0, 0.1824], ["Pt", "4i", 0, 0, 0.4523]], "relaxed_in": "r²SCAN", "starting_structure": "a calculated one from the Alexandria database"}, "values": {"magnetic_order": "ferromagnetic", "kind_of_order_is_decided_in_this_method": true, "net_moment_μB_per_formula_unit": 10.67, "magnetisation_T": 0.9, "site_moments_μB": {"Co1": 2.13, "Co2": 2.12, "Ni1": 0.87, "Ni2": 0.87, "Pt1": 0.39, "Pt2": 0.39}, "spin_polarisation_at_fermi_level_percent": -68, "with_spin_orbit": {"sizes_of_spin_moments_μB": {"Co": 2.1, "Ni": 0.84, "Pt": 0.37}, "net_spin_moment_μB_per_formula_unit": 10.42}, "without_it_on_the_same_k_points": {"sizes_of_spin_moments_μB": {"Co": 2.11, "Ni": 0.86, "Pt": 0.37}, "net_spin_moment_μB_per_formula_unit": 10.49}, "list_of_orders": [{"order": "parallel spins", "energy_meV_per_magnetic_atom": 0}, {"order": "spins opposed in all of the Ni2–Ni2 pairs at 2.55 Å, all of the Co2–Ni2 pairs at 2.68 Å and none of the Co1–Ni1 pairs at 2.70 Å (0.3 to 0.9 μB on Ni)", "energy_meV_per_magnetic_atom": 39}, {"order": "spins opposed in all of the Ni2–Ni2 pairs at 2.55 Å, none of the Co2–Ni2 pairs at 2.68 Å and none of the Co1–Ni1 pairs at 2.70 Å (0.4 to 0.9 μB on Ni)", "energy_meV_per_magnetic_atom": 40}]}, "ground_state": {"method": "r²SCAN", "program": "dft", "energy_above_hull_meV_per_atom": 25}, "notes_on_the_results": {"notes": ["By their coarse meshes of k-points, the list's energies can be several meV off.", "The polarisation is averaged over about 0.1 eV, and is negative since it favours the minority spin.", "This is the lowest state found from 37 collinear starts. The list's distances and energies, per Co or Ni atom, are from rougher runs with fewer k-points, on the structure relaxed from parallel spins. With the two compared states relaxed and with the full k-points, the best other state (spins opposed in none of the Ni2–Ni2 pairs at 2.55 Å, half of Co2–Ni2 at 2.68 Å and none of Co1–Ni1 at 2.70 Å) lies 20 meV per Co or Ni atom higher. The list leaves out further states, from +42 up."]}}